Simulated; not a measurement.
{"formula": "CsYP2O7", "space_group": "P2_1/c", "property": "infrared spectrum", "method": {"name": "r²SCAN, from the harmonic vibrations at Γ and the Born charges", "program": "dft", "known_error": "In our tests of r²SCAN on 200 measured infrared and Raman lines of 41 crystals, half of the frequencies were within 1.6% and nine in ten within 7%, soft ones worst, but no intensity was compared with a measurement."}, "notes": ["By symmetry, the optical modes are 33Ag + 33Bg, seen in Raman spectra alone; and 32Au + 31Bu, seen in infrared spectra alone.", "Only a few kinds of bond are examined in naming a mode's motion, so it may also stretch others.", "The lines are at their harmonic, transverse frequencies. Stability away from Γ wasn't calculated. Intensities are areas, averaged over directions and for a mole of the formula as it's written. A relative one has the largest as 100, and is null where symmetry forbids the line. Brackets give the direction of the field that is absorbed. Only the main shares of the kinetic energy are given.", "The remaining notes are on the crystal's structure and ground state.", "The gap in r²SCAN is typically 20 to 30% too narrow, by our tests."], "caution": "Some of these results are doubtful; see the notes after them.", "values": {"infrared_active_lines": 63, "strongest_line_cm-1": 1127, "its_intensity_km_per_mol": 1375, "total_intensity_km_per_mol": 8198, "highest_polar_longitudinal_frequency_cm-1": 1228, "lines": [{"frequency_cm-1": 41, "symmetry": "Ag", "relative_intensity": null, "raman_active": true, "kinetic_energy": "Cs 90%"}, {"frequency_cm-1": 45, "symmetry": "Bg", "relative_intensity": null, "raman_active": true, "kinetic_energy": "Cs 84%"}, {"frequency_cm-1": 45, "symmetry": "Bu (⊥ b)", "relative_intensity": 0, "raman_active": false, "kinetic_energy": "Cs 96%"}, {"frequency_cm-1": 48, "symmetry": "Ag", "relative_intensity": null, "raman_active": true, "kinetic_energy": "Cs 89%"}, {"frequency_cm-1": 49, "symmetry": "Bg", "relative_intensity": null, "raman_active": true, "kinetic_energy": "Cs 86%"}, {"frequency_cm-1": 51, "symmetry": "Au (∥ b)", "relative_intensity": 0, "raman_active": false, "kinetic_energy": "Cs 93%"}, {"frequency_cm-1": 54, "symmetry": "Au (∥ b)", "relative_intensity": 1, "raman_active": false, "kinetic_energy": "Cs 67%, O 16%"}, {"frequency_cm-1": 55, "symmetry": "Ag", "relative_intensity": null, "raman_active": true, "kinetic_energy": "Cs 71%, O 17%"}, {"frequency_cm-1": 57, "symmetry": "Bg", "relative_intensity": null, "raman_active": true, "kinetic_energy": "O 69%, Y 18%"}, {"frequency_cm-1": 59, "symmetry": "Bu (⊥ b)", "relative_intensity": 2, "raman_active": false, "kinetic_energy": "Cs 67%, O 16%"}, {"frequency_cm-1": 60, "symmetry": "Bg", "relative_intensity": null, "raman_active": true, "kinetic_energy": "Cs 75%, O 19%"}, {"frequency_cm-1": 67, "symmetry": "Au (∥ b)", "relative_intensity": 0, "raman_active": false, "kinetic_energy": "Cs 46%, O 37%"}, {"frequency_cm-1": 70, "symmetry": "Au (∥ b)", "relative_intensity": 0, "raman_active": false, "kinetic_energy": "O 40%, Cs 32%, P 18%"}, {"frequency_cm-1": 72, "symmetry": "Ag", "relative_intensity": null, "raman_active": true, "kinetic_energy": "O 33%, Cs 30%, Y 24%"}, {"frequency_cm-1": 76, "symmetry": "Ag", "relative_intensity": null, "raman_active": true, "kinetic_energy": "O 57%, P 26%", "motion": "shifts P₂O₇ groups"}, {"frequency_cm-1": 77, "symmetry": "Bg", "relative_intensity": null, "raman_active": true, "kinetic_energy": "O 43%, Cs 31%"}, {"frequency_cm-1": 80, "symmetry": "Bu (⊥ b)", "relative_intensity": 2, "raman_active": false, "kinetic_energy": "Cs 66%, O 17%"}, {"frequency_cm-1": 84, "symmetry": "Au (∥ b)", "relative_intensity": 0, "raman_active": false, "kinetic_energy": "O 41%, Y 26%, Cs 22%"}, {"frequency_cm-1": 90, "symmetry": "Bg", "relative_intensity": null, "raman_active": true, "kinetic_energy": "O 76%"}, {"frequency_cm-1": 90, "symmetry": "Ag", "relative_intensity": null, "raman_active": true, "kinetic_energy": "O 49%, Y 24%, P 18%"}, {"frequency_cm-1": 103, "symmetry": "Ag", "relative_intensity": null, "raman_active": true, "kinetic_energy": "O 79%"}, {"frequency_cm-1": 107, "symmetry": "Au (∥ b)", "relative_intensity": 0, "raman_active": false, "kinetic_energy": "O 76%, P 17%"}, {"frequency_cm-1": 116, "symmetry": "Bg", "relative_intensity": null, "raman_active": true, "kinetic_energy": "O 55%, Y 28%"}, {"frequency_cm-1": 122, "symmetry": "Bu (⊥ b)", "relative_intensity": 1, "raman_active": false, "kinetic_energy": "O 78%", "motion": "bends P₂O₇ groups"}, {"frequency_cm-1": 132, "symmetry": "Bu (⊥ b)", "relative_intensity": 0, "raman_active": false, "kinetic_energy": "O 90%", "motion": "bends P₂O₇ groups"}, {"frequency_cm-1": 133, "symmetry": "Au (∥ b)", "relative_intensity": 0, "raman_active": false, "kinetic_energy": "O 84%"}, {"frequency_cm-1": 135, "symmetry": "Ag", "relative_intensity": null, "raman_active": true, "kinetic_energy": "O 78%"}, {"frequency_cm-1": 138, "symmetry": "Bg", "relative_intensity": null, "raman_active": true, "kinetic_energy": "O 50%, P 27%, Y 22%", "motion": "shifts P₂O₇ groups"}, {"frequency_cm-1": 140, "symmetry": "Bg", "relative_intensity": null, "raman_active": true, "kinetic_energy": "O 64%, Y 24%"}, {"frequency_cm-1": 140, "symmetry": "Bu (⊥ b)", "relative_intensity": 1, "raman_active": false, "kinetic_energy": "O 66%, P 21%"}, {"frequency_cm-1": 144, "symmetry": "Ag", "relative_intensity": null, "raman_active": true, "kinetic_energy": "O 84%"}, {"frequency_cm-1": 156, "symmetry": "Au (∥ b)", "relative_intensity": 0, "raman_active": false, "kinetic_energy": "O 92%", "motion": "bends P₂O₇ groups"}, {"frequency_cm-1": 158, "symmetry": "Bu (⊥ b)", "relative_intensity": 0, "raman_active": false, "kinetic_energy": "O 79%, P 16%"}, {"frequency_cm-1": 163, "symmetry": "Au (∥ b)", "relative_intensity": 0, "raman_active": false, "kinetic_energy": "O 72%, Y 20%"}, {"frequency_cm-1": 164, "symmetry": "Bg", "relative_intensity": null, "raman_active": true, "kinetic_energy": "O 75%, P 15%", "motion": "bends P₂O₇ groups"}, {"frequency_cm-1": 172, "symmetry": "Ag", "relative_intensity": null, "raman_active": true, "kinetic_energy": "O 53%, Y 40%"}, {"frequency_cm-1": 175, "symmetry": "Bu (⊥ b)", "relative_intensity": 1, "raman_active": false, "kinetic_energy": "O 87%", "motion": "turns P₂O₇ groups"}, {"frequency_cm-1": 178, "symmetry": "Bg", "relative_intensity": null, "raman_active": true, "kinetic_energy": "O 78%"}, {"frequency_cm-1": 182, "symmetry": "Bu (⊥ b)", "relative_intensity": 0, "raman_active": false, "kinetic_energy": "O 76%, P 19%", "motion": "turns P₂O₇ groups"}, {"frequency_cm-1": 186, "symmetry": "Ag", "relative_intensity": null, "raman_active": true, "kinetic_energy": "O 58%, Y 31%", "motion": "bends P₂O₇ groups"}, {"frequency_cm-1": 187, "symmetry": "Au (∥ b)", "relative_intensity": 0, "raman_active": false, "kinetic_energy": "Y 63%, O 33%"}, {"frequency_cm-1": 194, "symmetry": "Au (∥ b)", "relative_intensity": 9, "raman_active": false, "kinetic_energy": "O 56%, Y 33%"}, {"frequency_cm-1": 204, "symmetry": "Ag", "relative_intensity": null, "raman_active": true, "kinetic_energy": "O 57%, Y 34%"}, {"frequency_cm-1": 223, "symmetry": "Bu (⊥ b)", "relative_intensity": 2, "raman_active": false, "kinetic_energy": "Y 83%"}, {"frequency_cm-1": 227, "symmetry": "Bg", "relative_intensity": null, "raman_active": true, "kinetic_energy": "Y 65%, O 28%"}, {"frequency_cm-1": 231, "symmetry": "Au (∥ b)", "relative_intensity": 0, "raman_active": false, "kinetic_energy": "O 61%, Y 31%"}, {"frequency_cm-1": 233, "symmetry": "Ag", "relative_intensity": null, "raman_active": true, "kinetic_energy": "O 56%, Y 27%, P 16%"}, {"frequency_cm-1": 237, "symmetry": "Ag", "relative_intensity": null, "raman_active": true, "kinetic_energy": "O 62%, Y 31%"}, {"frequency_cm-1": 238, "symmetry": "Bu (⊥ b)", "relative_intensity": 32, "raman_active": false, "kinetic_energy": "Y 60%, O 33%"}, {"frequency_cm-1": 242, "symmetry": "Bg", "relative_intensity": null, "raman_active": true, "kinetic_energy": "Y 59%, O 32%"}, {"frequency_cm-1": 243, "symmetry": "Au (∥ b)", "relative_intensity": 3, "raman_active": false, "kinetic_energy": "O 56%, Y 28%, P 16%"}, {"frequency_cm-1": 246, "symmetry": "Bu (⊥ b)", "relative_intensity": 4, "raman_active": false, "kinetic_energy": "O 73%, Y 17%"}, {"frequency_cm-1": 255, "symmetry": "Bg", "relative_intensity": null, "raman_active": true, "kinetic_energy": "O 74%, Y 20%"}, {"frequency_cm-1": 285, "symmetry": "Au (∥ b)", "relative_intensity": 15, "raman_active": false, "kinetic_energy": "O 83%", "motion": "bends P₂O₇ groups"}, {"frequency_cm-1": 288, "symmetry": "Ag", "relative_intensity": null, "raman_active": true, "kinetic_energy": "O 82%, Y 16%"}, {"frequency_cm-1": 290, "symmetry": "Bu (⊥ b)", "relative_intensity": 8, "raman_active": false, "kinetic_energy": "O 86%", "motion": "bends P₂O₇ groups"}, {"frequency_cm-1": 292, "symmetry": "Bg", "relative_intensity": null, "raman_active": true, "kinetic_energy": "O 91%", "motion": "bends P₂O₇ groups"}, {"frequency_cm-1": 307, "symmetry": "Au (∥ b)", "relative_intensity": 3, "raman_active": false, "kinetic_energy": "O 85%", "motion": "bends P₂O₇ groups"}, {"frequency_cm-1": 309, "symmetry": "Bu (⊥ b)", "relative_intensity": 3, "raman_active": false, "kinetic_energy": "O 86%", "motion": "bends P₂O₇ groups"}, {"frequency_cm-1": 316, "symmetry": "Bu (⊥ b)", "relative_intensity": 3, "raman_active": false, "kinetic_energy": "O 87%", "motion": "bends P₂O₇ groups"}, {"frequency_cm-1": 325, "symmetry": "Ag", "relative_intensity": null, "raman_active": true, "kinetic_energy": "O 82%", "motion": "bends P₂O₇ groups"}, {"frequency_cm-1": 327, "symmetry": "Bg", "relative_intensity": null, "raman_active": true, "kinetic_energy": "O 78%", "motion": "bends P₂O₇ groups"}, {"frequency_cm-1": 329, "symmetry": "Au (∥ b)", "relative_intensity": 2, "raman_active": false, "kinetic_energy": "O 84%", "motion": "bends P₂O₇ groups"}, {"frequency_cm-1": 329, "symmetry": "Ag", "relative_intensity": null, "raman_active": true, "kinetic_energy": "O 88%", "motion": "bends P₂O₇ groups"}, {"frequency_cm-1": 333, "symmetry": "Bg", "relative_intensity": null, "raman_active": true, "kinetic_energy": "O 86%", "motion": "bends P₂O₇ groups"}, {"frequency_cm-1": 361, "symmetry": "Au (∥ b)", "relative_intensity": 7, "raman_active": false, "kinetic_energy": "O 87%", "motion": "bends P₂O₇ groups"}, {"frequency_cm-1": 369, "symmetry": "Ag", "relative_intensity": null, "raman_active": true, "kinetic_energy": "O 83%", "motion": "bends P₂O₇ groups"}, {"frequency_cm-1": 373, "symmetry": "Bg", "relative_intensity": null, "raman_active": true, "kinetic_energy": "O 87%", "motion": "bends P₂O₇ groups"}, {"frequency_cm-1": 380, "symmetry": "Bu (⊥ b)", "relative_intensity": 0, "raman_active": false, "kinetic_energy": "O 86%", "motion": "bends P₂O₇ groups"}, {"frequency_cm-1": 411, "symmetry": "Bu (⊥ b)", "relative_intensity": 1, "raman_active": false, "kinetic_energy": "O 97%", "motion": "bends P₂O₇ groups"}, {"frequency_cm-1": 415, "symmetry": "Bg", "relative_intensity": null, "raman_active": true, "kinetic_energy": "O 97%", "motion": "bends P₂O₇ groups"}, {"frequency_cm-1": 417, "symmetry": "Au (∥ b)", "relative_intensity": 0, "raman_active": false, "kinetic_energy": "O 95%", "motion": "bends P₂O₇ groups"}, {"frequency_cm-1": 417, "symmetry": "Ag", "relative_intensity": null, "raman_active": true, "kinetic_energy": "O 97%", "motion": "bends P₂O₇ groups"}, {"frequency_cm-1": 462, "symmetry": "Ag", "relative_intensity": null, "raman_active": true, "kinetic_energy": "O 86%", "motion": "bends P₂O₇ groups"}, {"frequency_cm-1": 462, "symmetry": "Bu (⊥ b)", "relative_intensity": 0, "raman_active": false, "kinetic_energy": "O 84%, P 15%", "motion": "bends P₂O₇ groups"}, {"frequency_cm-1": 464, "symmetry": "Bg", "relative_intensity": null, "raman_active": true, "kinetic_energy": "O 86%", "motion": "bends P₂O₇ groups"}, {"frequency_cm-1": 464, "symmetry": "Au (∥ b)", "relative_intensity": 0, "raman_active": false, "kinetic_energy": "O 86%", "motion": "bends P₂O₇ groups"}, {"frequency_cm-1": 489, "symmetry": "Bu (⊥ b)", "relative_intensity": 6, "raman_active": false, "kinetic_energy": "O 67%, P 31%", "motion": "bends P₂O₇ groups"}, {"frequency_cm-1": 490, "symmetry": "Au (∥ b)", "relative_intensity": 0, "raman_active": false, "kinetic_energy": "O 67%, P 33%", "motion": "bends P₂O₇ groups"}, {"frequency_cm-1": 504, "symmetry": "Ag", "relative_intensity": null, "raman_active": true, "kinetic_energy": "O 72%, P 27%", "motion": "bends P₂O₇ groups"}, {"frequency_cm-1": 509, "symmetry": "Bg", "relative_intensity": null, "raman_active": true, "kinetic_energy": "O 72%, P 26%", "motion": "bends P₂O₇ groups"}, {"frequency_cm-1": 535, "symmetry": "Bu (⊥ b)", "relative_intensity": 33, "raman_active": false, "kinetic_energy": "O 59%, P 40%", "motion": "bends P₂O₇ groups"}, {"frequency_cm-1": 536, "symmetry": "Ag", "relative_intensity": null, "raman_active": true, "kinetic_energy": "O 57%, P 41%", "motion": "bends P₂O₇ groups"}, {"frequency_cm-1": 537, "symmetry": "Bg", "relative_intensity": null, "raman_active": true, "kinetic_energy": "O 59%, P 40%", "motion": "bends P₂O₇ groups"}, {"frequency_cm-1": 538, "symmetry": "Au (∥ b)", "relative_intensity": 0, "raman_active": false, "kinetic_energy": "O 59%, P 40%", "motion": "bends P₂O₇ groups"}, {"frequency_cm-1": 562, "symmetry": "Bg", "relative_intensity": null, "raman_active": true, "kinetic_energy": "O 69%, P 28%", "motion": "bends P₂O₇ groups"}, {"frequency_cm-1": 562, "symmetry": "Bu (⊥ b)", "relative_intensity": 5, "raman_active": false, "kinetic_energy": "O 71%, P 27%", "motion": "bends P₂O₇ groups"}, {"frequency_cm-1": 563, "symmetry": "Au (∥ b)", "relative_intensity": 1, "raman_active": false, "kinetic_energy": "O 66%, P 33%", "motion": "bends P₂O₇ groups"}, {"frequency_cm-1": 563, "symmetry": "Ag", "relative_intensity": null, "raman_active": true, "kinetic_energy": "O 72%, P 28%", "motion": "bends P₂O₇ groups"}, {"frequency_cm-1": 571, "symmetry": "Au (∥ b)", "relative_intensity": 3, "raman_active": false, "kinetic_energy": "O 74%, P 24%", "motion": "bends P₂O₇ groups"}, {"frequency_cm-1": 572, "symmetry": "Bu (⊥ b)", "relative_intensity": 5, "raman_active": false, "kinetic_energy": "O 73%, P 27%", "motion": "bends P₂O₇ groups"}, {"frequency_cm-1": 576, "symmetry": "Bg", "relative_intensity": null, "raman_active": true, "kinetic_energy": "O 77%, P 22%", "motion": "bends P₂O₇ groups"}, {"frequency_cm-1": 578, "symmetry": "Ag", "relative_intensity": null, "raman_active": true, "kinetic_energy": "O 75%, P 23%", "motion": "bends P₂O₇ groups"}, {"frequency_cm-1": 612, "symmetry": "Bu (⊥ b)", "relative_intensity": 2, "raman_active": false, "kinetic_energy": "O 76%, P 23%", "motion": "bends P₂O₇ groups"}, {"frequency_cm-1": 614, "symmetry": "Au (∥ b)", "relative_intensity": 0, "raman_active": false, "kinetic_energy": "O 74%, P 24%", "motion": "bends P₂O₇ groups"}, {"frequency_cm-1": 616, "symmetry": "Ag", "relative_intensity": null, "raman_active": true, "kinetic_energy": "O 74%, P 24%", "motion": "bends P₂O₇ groups"}, {"frequency_cm-1": 618, "symmetry": "Bg", "relative_intensity": null, "raman_active": true, "kinetic_energy": "O 76%, P 22%", "motion": "bends P₂O₇ groups"}, {"frequency_cm-1": 737, "symmetry": "Au (∥ b)", "relative_intensity": 5, "raman_active": false, "kinetic_energy": "P 52%, O 48%", "motion": "stretches P–O symmetrically"}, {"frequency_cm-1": 741, "symmetry": "Ag", "relative_intensity": null, "raman_active": true, "kinetic_energy": "P 52%, O 48%", "motion": "stretches P–O symmetrically"}, {"frequency_cm-1": 745, "symmetry": "Bu (⊥ b)", "relative_intensity": 3, "raman_active": false, "kinetic_energy": "P 50%, O 49%", "motion": "stretches P–O symmetrically"}, {"frequency_cm-1": 745, "symmetry": "Bg", "relative_intensity": null, "raman_active": true, "kinetic_energy": "P 50%, O 49%", "motion": "stretches P–O symmetrically"}, {"frequency_cm-1": 906, "symmetry": "Bu (⊥ b)", "relative_intensity": 90, "raman_active": false, "kinetic_energy": "O 79%, P 21%", "motion": "stretches P–O antisymmetrically"}, {"frequency_cm-1": 907, "symmetry": "Bg", "relative_intensity": null, "raman_active": true, "kinetic_energy": "O 78%, P 22%", "motion": "stretches P–O antisymmetrically"}, {"frequency_cm-1": 907, "symmetry": "Au (∥ b)", "relative_intensity": 0, "raman_active": false, "kinetic_energy": "O 79%, P 21%", "motion": "stretches P–O antisymmetrically"}, {"frequency_cm-1": 910, "symmetry": "Ag", "relative_intensity": null, "raman_active": true, "kinetic_energy": "O 78%, P 22%", "motion": "stretches P–O antisymmetrically"}, {"frequency_cm-1": 1019, "symmetry": "Ag", "relative_intensity": null, "raman_active": true, "kinetic_energy": "O 98%", "motion": "stretches P–O"}, {"frequency_cm-1": 1019, "symmetry": "Au (∥ b)", "relative_intensity": 0, "raman_active": false, "kinetic_energy": "O 98%", "motion": "stretches P–O"}, {"frequency_cm-1": 1020, "symmetry": "Bu (⊥ b)", "relative_intensity": 0, "raman_active": false, "kinetic_energy": "O 98%", "motion": "stretches P–O"}, {"frequency_cm-1": 1022, "symmetry": "Bg", "relative_intensity": null, "raman_active": true, "kinetic_energy": "O 98%", "motion": "stretches P–O"}, {"frequency_cm-1": 1058, "symmetry": "Bu (⊥ b)", "relative_intensity": 11, "raman_active": false, "kinetic_energy": "O 80%, P 20%", "motion": "stretches P–O"}, {"frequency_cm-1": 1063, "symmetry": "Au (∥ b)", "relative_intensity": 13, "raman_active": false, "kinetic_energy": "O 81%, P 19%", "motion": "stretches P–O symmetrically"}, {"frequency_cm-1": 1064, "symmetry": "Bg", "relative_intensity": null, "raman_active": true, "kinetic_energy": "O 80%, P 20%", "motion": "stretches P–O symmetrically"}, {"frequency_cm-1": 1071, "symmetry": "Ag", "relative_intensity": null, "raman_active": true, "kinetic_energy": "O 78%, P 22%", "motion": "stretches P–O"}, {"frequency_cm-1": 1078, "symmetry": "Au (∥ b)", "relative_intensity": 58, "raman_active": false, "kinetic_energy": "O 57%, P 43%", "motion": "stretches P–O antisymmetrically"}, {"frequency_cm-1": 1080, "symmetry": "Ag", "relative_intensity": null, "raman_active": true, "kinetic_energy": "O 58%, P 42%", "motion": "stretches P–O antisymmetrically"}, {"frequency_cm-1": 1091, "symmetry": "Bg", "relative_intensity": null, "raman_active": true, "kinetic_energy": "O 57%, P 43%", "motion": "stretches P–O antisymmetrically"}, {"frequency_cm-1": 1092, "symmetry": "Bu (⊥ b)", "relative_intensity": 33, "raman_active": false, "kinetic_energy": "O 57%, P 43%", "motion": "stretches P–O antisymmetrically"}, {"frequency_cm-1": 1103, "symmetry": "Au (∥ b)", "relative_intensity": 65, "raman_active": false, "kinetic_energy": "O 58%, P 42%", "motion": "stretches P–O antisymmetrically"}, {"frequency_cm-1": 1105, "symmetry": "Ag", "relative_intensity": null, "raman_active": true, "kinetic_energy": "O 58%, P 42%", "motion": "stretches P–O antisymmetrically"}, {"frequency_cm-1": 1110, "symmetry": "Bg", "relative_intensity": null, "raman_active": true, "kinetic_energy": "O 60%, P 40%", "motion": "stretches P–O antisymmetrically"}, {"frequency_cm-1": 1114, "symmetry": "Bu (⊥ b)", "relative_intensity": 44, "raman_active": false, "kinetic_energy": "O 58%, P 42%", "motion": "stretches P–O antisymmetrically"}, {"frequency_cm-1": 1114, "symmetry": "Ag", "relative_intensity": null, "raman_active": true, "kinetic_energy": "O 59%, P 41%", "motion": "stretches P–O antisymmetrically"}, {"frequency_cm-1": 1126, "symmetry": "Au (∥ b)", "relative_intensity": 0, "raman_active": false, "kinetic_energy": "O 58%, P 42%", "motion": "stretches P–O antisymmetrically"}, {"frequency_cm-1": 1127, "symmetry": "Bu (⊥ b)", "relative_intensity": 100, "raman_active": false, "kinetic_energy": "O 61%, P 39%", "motion": "stretches P–O antisymmetrically"}, {"frequency_cm-1": 1141, "symmetry": "Ag", "relative_intensity": null, "raman_active": true, "kinetic_energy": "O 61%, P 39%", "motion": "stretches P–O antisymmetrically"}, {"frequency_cm-1": 1142, "symmetry": "Bg", "relative_intensity": null, "raman_active": true, "kinetic_energy": "O 58%, P 42%", "motion": "stretches P–O antisymmetrically"}, {"frequency_cm-1": 1206, "symmetry": "Bu (⊥ b)", "relative_intensity": 9, "raman_active": false, "kinetic_energy": "O 60%, P 40%", "motion": "stretches P–O antisymmetrically"}, {"frequency_cm-1": 1210, "symmetry": "Au (∥ b)", "relative_intensity": 2, "raman_active": false, "kinetic_energy": "O 62%, P 38%", "motion": "stretches P–O antisymmetrically"}, {"frequency_cm-1": 1213, "symmetry": "Bg", "relative_intensity": null, "raman_active": true, "kinetic_energy": "O 59%, P 41%", "motion": "stretches P–O antisymmetrically"}]}, "structure": {"cell": {"a": 7.927, "b": 10.96, "c": 8.811, "beta": 104.36}, "sites": [["Cs", "4e", 0.1976, 0.1877, 0.0544], ["Y", "4e", 0.2364, 0.5989, 0.2532], ["P", "4e", 0.1305, 0.5977, 0.8214], ["P", "4e", 0.4264, 0.6309, 0.6833], ["O", "4e", 0.0042, 0.5042, 0.728], ["O", "4e", 0.084, 0.7262, 0.7587], ["O", "4e", 0.149, 0.5881, 0.9953], ["O", "4e", 0.319, 0.5633, 0.7938], ["O", "4e", 0.3275, 0.6057, 0.5159], ["O", "4e", 0.395, 0.0716, 0.7722], ["O", "4e", 0.4386, 0.7347, 0.2265]], "relaxed_in": "r²SCAN", "starting_structure": "a calculated one from the Materials Project"}, "ground_state": {"method": "r²SCAN", "program": "dft", "energy_above_hull_meV_per_atom": 0, "magnetic_order": "none"}, "notes_on_the_results": {"notes": ["The second strongest line, at 906 cm⁻¹, is 90% as strong as the strongest, so a small error could make them change places.", "The Born charges, as means over directions and each element's atoms, are 1.32 for Cs, 3.98 for Y, 3.62 for P and −1.79 for O. A line's dipole needn't follow from the mean Born charges, since their principal values run from −3.30 to −0.96 for O."]}, "run_times": {"this_property": ["r²SCAN DFPT Γ-point phonons, permittivity and Born charges with their ground state (44 atoms, 16 k-points, further k-points of its own for the field's response): 4.1 min on 16 vCPUs (Intel Xeon)."]}}